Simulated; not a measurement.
{"material": "amorphous SiO₂/largely crystalline HfO₂ with an oxide layer of 75% P and 25% Pr", "family": "dipole layers between amorphous silica and largely crystalline hafnia", "design": {"dopant": "P", "codopant": "Pr", "share": 25}, "added_cations_1e14_per_cm2": {"P": 5.44, "Pr": 1.81}, "method": "Learned potentials made this structure. NEP89 quenched the two films, and PET-MAD relaxed them, and then, with every mass set to 25 u, melted the middle of the stack at 5000 K, held it at 3200 K for 4.5 ps, cooled it to 1400 K in 9 ps and then to 100 K, and relaxed it. r²SCAN in our DFT code at 500 eV (PAW, Γ point, dipole correction) then relaxed it for up to 12 steps, towards 0.12 eV/Å. Atoms tagged 0 stayed where the potentials put them, and those tagged 2 moved as one body. The undoped stacks' and crystalline oxides' values were calculated beforehand in our DFT code, with the same PAW files. A threshold shift is the vacuum step of a blank, which is the same stack with a layer of HfO₂, less this stack's. The learned potential is poor for open 4f shells, so it melted La in place of Pr, and only the DFT relaxation tells the two apart. There Pr is trivalent, with its 4f electrons held in the core, so their levels are left out of the gap. In trials with P alone, no chain of bonds joined the silica to the hafnia in 3 of 16 cells. The shift of such a cell is that of two separate faces with the oxide between them, and not of a bonded gate stack.", "check_against_measurements": "This method missed its check: for six elements, differences between mean shifts were 0.32 V off, where 0.25 was allowed and predicting no change gives 0.44. That supports a large change's direction, and not its size. The other quantities are unchecked. No measured shift was compared for P. No measured shift was compared for Pr.", "limits": "There is no silicon channel, gate metal or fixed charge, and the layer was put at the interface by hand. The potentials have no explicit long-range electrostatics. PET-MAD's energies favour large dipoles more than r²SCAN's do, so it probably exaggerates differences between layers. The slab's free faces can set its gap. The melt's height is fixed by an assumed volume for each oxide, which the added thickness mostly repeats.", "note": "This is one small glass. Its step scatters from glass to glass by 0.6 to 1.2 V, depending on the layer, so only the mean of many is a prediction. A state's shares are as our DFT code divides it among the atoms, and another division would give other shares.", "caution": "Some of these results are doubtful; see the notes after them.", "zero_of_the_shifts": "The blank only adds HfO₂ to HfO₂, which should shift nothing, yet its vacuum step lies 0.26 ± 0.05 V from that of the stack with no layer, for an unknown cause. So the zero of these shifts is unsure by about that much, and those from the blank were mostly more negative than the measured ones.", "threshold_shift_of_all_cells_V": {"mean": -0.481, "standard_error": 0.098, "cells": 127, "mean_from_the_stack_with_no_layer": -0.208}, "r2SCAN": {"vacuum_step_hafnia_less_silica_eV": -1.644, "slab_gap_eV": 3.572, "highest_filled_state_shares": {"O": 0.94, "Si": 0.0, "Hf": 0.04, "P": 0.01, "Pr": 0.02}, "lowest_empty_state_shares": {"O": 0.39, "Si": 0.0, "Hf": 0.61, "P": 0.0, "Pr": 0.0}, "threshold_shift_V": 0.378, "largest_force_left_eV_per_angstrom": 0.092, "dopants": {"P": {"effective_coordination_number": 3.93, "oxygen_bond_angstrom": 1.537, "share_of_its_oxygens_on_Si": 0.17, "share_of_its_oxygens_on_Hf": 0.52}, "Pr": {"effective_coordination_number": 5.16, "oxygen_bond_angstrom": 2.417, "share_of_its_oxygens_on_Si": 0.21, "share_of_its_oxygens_on_Hf": 0.36}}, "Si_O_Si_bridges": 45, "oxygens_on_one_Si": 6, "O_O_bonds": 0}, "structure_from_the_learned_potentials": {"cell_angstrom": [10.5, 10.5, 30.0], "elements": "O O Si O O O O O O Si Si O Si Si Si O O O Si O O O Si O O O Si Si O O Si O O O Si O Si O O Si O O O O O Si O Si O Si Si O O Si Si Si O O O O O Si O O O O Si Si O O O O Hf O O Hf Hf O O Hf O O O Hf O O O O O O O O O Hf O O O Hf Hf O O Hf O Hf O O Hf O Hf O Hf O O O Hf O Hf Hf O O O O O Hf Hf O Hf Hf Hf Hf O O O O O O Hf O O O O Hf O O O O O O P O P O O O O P P O O O Pr O O O P O O P O Pr", "tags": "01111011100000101111101111100001011011100010001001100011011011101101010121122121111122211211222211222111122221212111122222112112111111221122222211111111111111111111111111", "positions_angstrom": [[4.499, 5.243, 7.975], [1.812, 2.79, 9.841], [6.673, 7.538, 10.961], [5.204, 6.881, 14.866], [2.032, 5.066, 12.694], [5.368, 9.921, 7.805], [8.053, 6.694, 10.841], [8.852, 0.529, 10.042], [0.032, 6.763, 10.126], [0.792, 3.009, 8.626], [7.914, 2.068, 6.351], [8.447, 5.785, 8.484], [2.76, 0.124, 5.611], [0.438, 2.083, 5.841], [9.019, 6.86, 9.53], [2.792, 8.955, 5.197], [2.548, 2.206, 12.256], [7.079, 9.094, 10.615], [0.331, 7.766, 11.408], [5.657, 6.768, 9.928], [3.492, 9.506, 9.563], [0.823, 3.657, 5.456], [3.57, 5.442, 12.347], [5.982, 1.263, 9.764], [8.903, 8.418, 8.982], [7.752, 2.689, 11.06], [1.397, 1.916, 11.157], [3.788, 9.513, 7.998], [1.086, 4.467, 7.907], [6.609, 2.054, 5.346], [2.963, 7.455, 6.028], [3.682, 5.327, 10.694], [4.731, 3.863, 5.721], [4.671, 4.59, 13.143], [4.883, 5.341, 9.599], [4.02, 1.155, 5.192], [0.8, 5.655, 13.562], [1.817, 8.412, 11.282], [3.698, 7.051, 12.782], [8.201, 5.135, 7.027], [9.337, 1.757, 5.598], [6.716, 5.608, 6.458], [10.356, 2.134, 11.618], [8.079, 3.522, 7.055], [2.84, 0.066, 7.23], [6.01, 0.874, 8.22], [6.19, 7.61, 12.5], [5.057, 2.26, 5.878], [9.622, 5.495, 6.257], [9.15, 2.066, 10.506], [6.174, 2.594, 10.667], [3.342, 8.028, 7.505], [1.396, 0.926, 5.15], [5.08, 5.308, 6.446], [2.601, 9.747, 10.857], [4.951, 7.72, 13.517], [7.493, 1.018, 7.542], [1.473, 0.379, 10.653], [10.131, 4.475, 13.552], [1.676, 6.366, 6.045], [5.764, 3.988, 9.956], [3.917, 1.38, 12.477], [9.778, 2.936, 9.285], [4.261, 6.503, 5.648], [3.691, 10.389, 11.893], [9.72, 8.968, 11.388], [0.707, 5.04, 6.394], [8.646, 9.447, 10.25], [0.707, 1.94, 7.423], [0.209, 6.948, 12.779], [5.08, 1.998, 7.491], [5.25, 2.188, 11.97], [9.106, 4.742, 23.31], [4.717, 9.246, 14.068], [5.967, 2.159, 20.643], [3.855, 2.155, 24.416], [7.355, 2.156, 24.418], [6.85, 5.296, 15.767], [5.604, 6.104, 24.791], [0.463, 2.223, 16.913], [9.682, 4.093, 16.069], [4.351, 0.423, 19.129], [5.423, 10.085, 21.258], [7.102, 0.418, 20.47], [0.351, 8.879, 23.034], [9.108, 3.3, 24.84], [3.854, 8.878, 23.032], [2.587, 10.307, 21.124], [1.394, 3.932, 17.373], [3.859, 6.156, 22.832], [9.308, 7.464, 21.238], [0.29, 2.359, 19.078], [7.349, 8.877, 23.033], [9.099, 9.991, 23.318], [7.353, 6.158, 22.832], [9.1, 0.856, 24.79], [5.176, 7.538, 20.422], [10.323, 2.079, 21.032], [5.602, 9.994, 23.321], [7.359, 3.628, 23.024], [2.104, 3.297, 24.834], [1.767, 3.844, 19.396], [3.493, 2.747, 19.137], [0.351, 5.767, 16.929], [5.531, 4.841, 21.25], [0.355, 6.158, 22.831], [5.607, 4.744, 23.309], [5.603, 0.859, 24.797], [0.352, 7.401, 24.421], [9.065, 0.509, 21.006], [3.853, 7.402, 24.42], [2.695, 9.176, 18.403], [9.099, 8.546, 24.845], [7.492, 8.979, 19.822], [0.582, 6.837, 20.635], [1.89, 2.449, 21.06], [7.392, 7.314, 20.883], [0.353, 2.155, 24.414], [2.102, 6.102, 24.787], [3.857, 3.626, 23.022], [2.103, 0.856, 24.788], [0.351, 0.907, 22.831], [1.626, 7.32, 17.282], [7.138, 3.929, 20.209], [7.349, 7.402, 24.422], [2.545, 7.56, 20.683], [3.939, 6.013, 20.736], [2.102, 9.989, 23.316], [4.07, 1.602, 17.49], [3.792, 9.111, 20.104], [0.196, 2.318, 14.833], [7.679, 5.79, 19.793], [2.101, 5.058, 21.152], [9.046, 3.627, 21.178], [3.861, 0.907, 22.833], [2.103, 8.545, 24.843], [3.8, 1.548, 20.783], [0.46, 5.5, 19.187], [7.35, 0.908, 22.834], [0.355, 3.627, 23.02], [5.6, 8.549, 24.85], [2.107, 4.741, 23.309], [9.103, 6.104, 24.789], [5.606, 3.302, 24.835], [6.761, 7.8, 16.58], [1.101, 5.954, 15.081], [9.329, 6.906, 17.121], [4.155, 1.209, 14.094], [4.637, 4.782, 17.824], [5.804, 4.319, 18.627], [5.137, 0.087, 14.754], [6.419, 2.214, 16.815], [0.48, 9.626, 17.159], [4.957, 6.179, 17.162], [6.512, 0.552, 14.458], [1.321, 8.65, 17.971], [7.648, 1.815, 17.636], [7.23, 0.534, 18.418], [2.262, 1.424, 16.9], [8.012, 2.851, 18.712], [8.653, 8.871, 17.667], [4.251, 3.748, 16.763], [8.93, 1.429, 16.89], [0.413, 8.353, 19.231], [6.104, 6.557, 16.09], [8.288, 3.027, 14.221], [4.7, 0.072, 16.204], [9.671, 3.458, 14.645], [3.488, 5.25, 18.797], [6.067, 3.363, 14.561]]}, "structure_after_r2SCAN": {"cell_angstrom": [10.5, 10.5, 30.0], "elements": "O O Si O O O O O O Si Si O Si Si Si O O O Si O O O Si O O O Si Si O O Si O O O Si O Si O O Si O O O O O Si O Si O Si Si O O Si Si Si O O O O O Si O O O O Si Si O O O O Hf O O Hf Hf O O Hf O O O Hf O O O O O O O O O Hf O O O Hf Hf O O Hf O Hf O O Hf O Hf O Hf O O O Hf O Hf Hf O O O O O Hf Hf O Hf Hf Hf Hf O O O O O O Hf O O O O Hf O O O O O O P O P O O O O P P O O O Pr O O O P O O P O Pr", "tags": "01111011100000101111101111100001011011100010001001100011011011101101010121122121111122211211222211222111122221212111122222112112111111221122222211111111111111111111111111", "positions_angstrom": [[4.499, 5.243, 7.975], [1.818, 2.76, 9.831], [6.728, 7.435, 11.017], [5.139, 6.846, 14.923], [2.128, 4.959, 12.712], [5.368, 9.921, 7.805], [8.109, 6.6, 10.877], [8.871, 0.468, 10.111], [0.069, 6.699, 10.134], [0.792, 3.009, 8.626], [7.914, 2.068, 6.351], [8.447, 5.785, 8.484], [2.76, 0.124, 5.611], [0.438, 2.083, 5.841], [9.05, 6.812, 9.558], [2.792, 8.955, 5.197], [2.573, 2.16, 12.247], [7.122, 9.004, 10.717], [0.384, 7.685, 11.426], [5.713, 6.699, 9.96], [3.498, 9.501, 9.559], [0.823, 3.657, 5.456], [3.647, 5.376, 12.334], [5.986, 1.226, 9.768], [8.925, 8.379, 9.048], [7.766, 2.646, 11.065], [1.418, 1.879, 11.149], [3.788, 9.513, 7.998], [1.086, 4.467, 7.907], [6.609, 2.054, 5.346], [2.963, 7.455, 6.028], [3.707, 5.272, 10.68], [4.731, 3.863, 5.721], [4.783, 4.554, 13.1], [4.911, 5.298, 9.596], [4.02, 1.155, 5.192], [0.893, 5.546, 13.567], [1.854, 8.357, 11.272], [3.743, 6.994, 12.754], [8.201, 5.135, 7.027], [9.337, 1.757, 5.598], [6.716, 5.608, 6.458], [10.383, 2.103, 11.623], [8.079, 3.522, 7.055], [2.84, 0.066, 7.23], [6.01, 0.874, 8.22], [6.268, 7.441, 12.566], [5.057, 2.26, 5.878], [9.622, 5.495, 6.257], [9.169, 2.021, 10.526], [6.191, 2.553, 10.672], [3.342, 8.028, 7.505], [1.396, 0.926, 5.15], [5.08, 5.308, 6.446], [2.61, 9.708, 10.858], [4.991, 7.631, 13.524], [7.493, 1.018, 7.542], [1.483, 0.34, 10.657], [10.236, 4.361, 13.545], [1.676, 6.366, 6.045], [5.784, 3.934, 9.937], [3.933, 1.327, 12.472], [9.782, 2.89, 9.29], [4.261, 6.503, 5.648], [3.7, 10.338, 11.9], [9.764, 8.88, 11.444], [0.707, 5.04, 6.394], [8.676, 9.385, 10.332], [0.707, 1.94, 7.423], [0.303, 6.842, 12.785], [5.08, 1.998, 7.491], [5.271, 2.133, 11.977], [9.184, 4.641, 23.294], [4.823, 9.193, 13.999], [6.034, 2.024, 20.628], [3.933, 2.054, 24.399], [7.433, 2.055, 24.401], [6.863, 5.213, 15.636], [5.682, 6.003, 24.774], [0.552, 2.06, 16.886], [9.735, 3.987, 16.051], [4.431, 0.293, 19.106], [5.497, 9.965, 21.237], [7.174, 0.265, 20.422], [0.429, 8.778, 23.018], [9.185, 3.199, 24.823], [3.932, 8.777, 23.015], [2.675, 10.191, 21.123], [1.456, 3.775, 17.36], [3.936, 6.055, 22.816], [9.366, 7.294, 21.236], [0.372, 2.186, 19.048], [7.427, 8.776, 23.016], [9.177, 9.89, 23.301], [7.43, 6.057, 22.816], [9.178, 0.755, 24.773], [5.232, 7.42, 20.39], [10.4, 1.92, 20.993], [5.68, 9.893, 23.304], [7.437, 3.527, 23.007], [2.182, 3.196, 24.817], [1.841, 3.699, 19.374], [3.569, 2.613, 19.117], [0.414, 5.641, 16.926], [5.6, 4.731, 21.231], [0.433, 6.058, 22.814], [5.685, 4.643, 23.292], [5.681, 0.758, 24.78], [0.429, 7.3, 24.404], [9.127, 0.354, 21.0], [3.931, 7.301, 24.404], [2.684, 9.116, 18.421], [9.177, 8.445, 24.828], [7.58, 8.827, 19.789], [0.655, 6.707, 20.614], [1.959, 2.328, 21.046], [7.453, 7.164, 20.869], [0.431, 2.054, 24.398], [2.18, 6.001, 24.77], [3.935, 3.525, 23.006], [2.181, 0.754, 24.771], [0.429, 0.806, 22.814], [1.661, 7.246, 17.27], [7.211, 3.779, 20.194], [7.427, 7.301, 24.405], [2.603, 7.446, 20.66], [4.006, 5.895, 20.719], [2.18, 9.888, 23.299], [4.158, 1.478, 17.471], [3.848, 8.992, 20.076], [0.248, 2.198, 14.818], [7.734, 5.642, 19.787], [2.184, 4.933, 21.134], [9.134, 3.472, 21.164], [3.938, 0.806, 22.816], [2.18, 8.444, 24.826], [3.888, 1.428, 20.765], [0.565, 5.376, 19.166], [7.428, 0.807, 22.817], [0.433, 3.526, 23.004], [5.678, 8.448, 24.833], [2.184, 4.64, 23.292], [9.181, 6.003, 24.772], [5.683, 3.201, 24.819], [6.848, 7.688, 16.519], [1.182, 5.842, 15.089], [9.383, 6.728, 17.144], [4.172, 1.144, 14.092], [4.737, 4.643, 17.809], [5.895, 4.142, 18.604], [5.198, 0.032, 14.698], [6.526, 2.116, 16.781], [0.471, 9.537, 17.184], [5.082, 6.05, 17.191], [6.542, 0.562, 14.363], [1.332, 8.555, 17.975], [7.725, 1.667, 17.61], [7.277, 0.375, 18.363], [2.36, 1.278, 16.877], [8.088, 2.656, 18.734], [8.7, 8.739, 17.643], [4.336, 3.628, 16.734], [9.007, 1.279, 16.874], [0.423, 8.232, 19.23], [6.143, 6.463, 16.046], [8.365, 2.94, 14.177], [4.809, -0.026, 16.161], [9.74, 3.354, 14.63], [3.585, 5.105, 18.781], [6.138, 3.24, 14.51]]}, "notes_on_the_results": {"known_limit": "Where our DFT code holds a lanthanide's 4f shell in the core, it uses pslibrary's PAW files with an added f projector. That projector was set by agreement with VASP, so a repeat in VASP isn't wholly independent. "}, "run_times": ["melt and quench of 2 cells with the learned potential PET-MAD, 64 runs (170 atoms): 2,153 to 7,219 s each on 4 vCPUs (AMD EPYC, Intel Xeon).", "r²SCAN relaxation in our DFT code, 128 runs (170 atoms): 154 to 1,458 s each on 16 vCPUs (AMD EPYC, Intel Xeon).", "HSE06 single point in our DFT code, 4 runs (170 atoms): 589 to 889 s each on 16 vCPUs (AMD EPYC, Intel Xeon)."]}